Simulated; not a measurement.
{"formula": "Ba2Pb2YCu3O8", "space_group": "P222_1", "property": "Bader charges", "method": {"name": "r²SCAN+U (U = 3 eV on Cu), with Bader's analysis of the density", "program": "our DFT code", "known_error": "In our tests on over 100 crystals, our DFT code's and VASP's mean charges of an element differed by 0.01 e in the median, and by about 0.3 e at most, in perchlorates, where our DFT code's match a calculation with all the electrons."}, "notes": ["Sites are numbered by element in the order of the structure's list, and are given only where an element's atoms differ by 0.05 e or more.", "A Bader charge is not an oxidation state: in a salt it's usually smaller, and in an alloy it also counts how the atoms share the space.", "Our own script averages the atoms' charges, and gives any maximum of the density on a bond between two like atoms of a non-metal or metalloid to those atoms.", "The values leave out spin–orbit coupling.", "The remaining notes are on the crystal's structure and ground state.", "In our tests on ten oxides and oxychlorides of divalent Cu, the gap in r²SCAN with a U missed measured ones by 0.4 eV on average, and was from 1.0 too narrow to 0.4 too wide.", "r²SCAN+U can choose the wrong magnetic order, or give one to a crystal that really has none.", "Where Cu is beyond divalent, the gap and the moments can be false: r²SCAN with a U gave both to LaCuO₃, whose films are paramagnetic metals (Wang et al., arXiv:2504.07369, 2025)."], "structure": {"cell": {"a": 5.448, "b": 16.372, "c": 5.5}, "sites": [["Ba", "4e", 0.2508, 0.2219, 0.0006], ["Pb", "4e", 0.2369, 0.3885, 0.4862], ["Y", "2a", 0.25, 0, 0], ["Cu", "2b", 0.233, 0.5, 0], ["Cu", "4e", 0.2499, 0.0997, 0.5001], ["O", "2c", 0, 0.0872, 0.25], ["O", "2c", 0, 0.9131, 0.25], ["O", "2d", 0.5, 0.0873, 0.25], ["O", "2d", 0.5, 0.9132, 0.25], ["O", "4e", 0.2168, 0.3889, 0.0672], ["O", "4e", 0.2484, 0.2555, 0.5023]], "relaxed_in": "r²SCAN+U (U = 3 eV on Cu)", "starting_structure": "a calculated one from the Materials Project"}, "values": {"mean_charges_e": {"Ba": 1.56, "Pb": 1.17, "Y": 2.24, "Cu": 0.89, "O": -1.3}, "charges_of_unlike_sites_e": {"Cu1": 0.51, "Cu2": 1.09, "O1": -1.31, "O2": -1.31, "O3": -1.31, "O4": -1.31, "O5": -1.24, "O6": -1.34}, "mean_basin_volumes_Å3": {"Ba": 22.4, "Pb": 23.4, "Y": 11.9, "Cu": 12.1, "O": 13.2}}, "ground_state": {"method": "r²SCAN+U", "program": "our DFT code", "energy_above_hull_meV_per_atom": 0, "magnetic_order": "antiferromagnetic"}, "run_times": {"this_property": ["Our DFT code, r²SCAN+U single point with Bader charges (32 atoms, 100 k-points, spin-polarised): 4.2 min on 16 vCPUs (AMD EPYC)."]}}